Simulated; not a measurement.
{"formula": "Y3Pd2Ga3Ge", "space_group": "P-62m", "property": "orbital make-up of the electronic states", "method": {"name": "r²SCAN, with Löwdin's projections of the states", "program": "our DFT code", "known_error": "In our tests on 61 crystals, our DFT code and VASP agreed within 0.05 eV on a centre and 1 point on a share nine times in ten, but another choice of orbitals often changes a share by 10 to 60% of itself, and typically moves a centre by 0.1 eV, or by 0.3 for an early metal's d and 0.7 for a metal's p."}, "notes": ["Our DFT code projects the states on free atoms' orbitals, made orthogonal by Löwdin's method, and our own script averages over energy, so counts and shares are approximate.", "A shell's centre is the mean energy of the middle 80% of its filled states, over all its element's atoms, and its marks are the means around their 10% and 90% points. Its count includes its share of the bonds, so a formally empty shell has one too.", "Energies are from the Fermi level, and states are counted down to −12 eV, or −17 for Y 4d, Ga 4s, Ga 4p, Ge 4s and Ge 4p. A shell may have gaps between its marks, so its centre is a mean and needn't be a level. Weight in a distant band can pull a mark far out, and the centre too.", "Densities of states are of both spins, and are converged to about 5%, except beside narrow peaks and in dips. Those at the Fermi level are averaged over about 0.1 eV, so beside a steep edge they take in its tail.", "The rest of the states lies in shells that aren't named, such as most elements' outer s, or in no orbital, as between the atoms. Most metals' empty p shells aren't projected on, so their neighbours' counts and shares take in part of that weight.", "The d shell of Y is wide enough to take in part of the neighbours' states, so its weight in the filled states and at the Fermi level can be too high."], "values": {"filled_shells": {"Y 4d": {"electrons_per_atom": 2.0, "centre_eV": -2.79, "lower_mark_eV": -6.5, "upper_mark_eV": -0.5}, "Pd 4d": {"electrons_per_atom": 9.2, "centre_eV": -3.72, "lower_mark_eV": -4.4, "upper_mark_eV": -2.6}, "Ga 4s": {"electrons_per_atom": 1.2, "centre_eV": -6.41, "lower_mark_eV": -9.0, "upper_mark_eV": -2.0}, "Ga 4p": {"electrons_per_atom": 2.2, "centre_eV": -2.89, "lower_mark_eV": -7.1, "upper_mark_eV": -0.7}, "Ge 4s": {"electrons_per_atom": 1.3, "centre_eV": -8.96, "lower_mark_eV": -11.1, "upper_mark_eV": -4.0}, "Ge 4p": {"electrons_per_atom": 2.7, "centre_eV": -3.77, "lower_mark_eV": -7.6, "upper_mark_eV": -1.3}}, "states_at_the_fermi_level_per_eV_per_atom": 0.31, "mean_states_per_eV_per_atom_in_ranges_from_the_fermi_level": {"−1.5 to 0 eV": 0.41, "−0.3 to 0 eV": 0.27, "0 to 0.3 eV": 0.4, "0 to 1.5 eV": 0.6}, "shares_at_the_fermi_level_percent": {"Y 4d": 41, "Ga 4p": 31, "Pd 4d": 7, "Ga 4s": 5, "Ge 4p": 2, "Ge 4s": 2, "the rest": 13}, "states_at_the_fermi_level_per_eV_per_atom_of_its_element": {"Y 4d": 0.38, "Pd 4d": 0.094, "Ga 4s": 0.046, "Ga 4p": 0.28, "Ge 4s": 0.05, "Ge 4p": 0.053}}, "structure": {"cell": {"a": 7.415, "c": 3.786}, "sites": [["Y", "3f", 0.3947, 0, 0], ["Pd", "2d", "1/3", "2/3", 0.5], ["Ga", "3g", 0.7297, 0, 0.5], ["Ge", "1a", 0, 0, 0]], "relaxed_in": "r²SCAN", "starting_structure": "a calculated one from the Open Quantum Materials Database"}, "ground_state": {"method": "r²SCAN", "program": "our DFT code", "energy_above_hull_meV_per_atom": 107, "magnetic_order": "none"}, "notes_on_the_results": {"notes": ["Within 1.5 eV of the Fermi level the density of states, per eV and atom and averaged over about 0.1 eV, is highest (0.89) at +1.20 eV. Within 1.5 eV of the Fermi level it is lowest (0.27) at −0.20 eV."]}, "run_times": {"this_property": ["Our DFT code, r²SCAN single point with density of states (9 atoms, 324 k-points, 1,700-point k-mesh for the density of states): 2.3 min on 4 vCPUs (Intel Xeon)."]}}